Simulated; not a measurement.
{"formula": "Sc2HfRh", "space_group": "Cmcm", "property": "plasma frequency and Fermi velocity", "method": {"name": "r²SCAN", "program": "The DFT code and BoltzTraP2 26.3.1", "known_error": "In our tests on 28 metals, its plasma frequencies missed the measured ones by 13% in the median and were mostly too high, most of all in the magnets Fe and FeSn, at 1.7 and 2.6 times the measured."}, "notes": ["BoltzTraP2 interpolated the bands from 551 irreducible k-points. The sums over the Fermi surface are at 300 K, without spin–orbit coupling. The plasma frequency is Drude's, unscreened. All electrons are taken to have one mean free path λ, which isn't calculated. Correlations that make electrons heavier are left out."], "values": {"plasma_frequency_eV": 2.79, "rms_fermi_velocity_1e5_m_per_s": 2.63, "resistivity_times_mean_free_path_1e-16_ohm_m2": 17.4, "lowest_plasma_frequency_eV": 1.77, "highest_plasma_frequency_eV": 3.81, "resistivity_times_mean_free_path_along_best_axis_1e-16_ohm_m2": 9.83, "resistivity_times_mean_free_path_along_worst_axis_1e-16_ohm_m2": 43.6}, "structure": {"cell": {"a": 3.353, "b": 11.159, "c": 8.887}, "sites": [["Sc", "8f", 0, 0.1325, 0.0646], ["Hf", "4c", 0, 0.4346, 0.25], ["Rh", "4c", 0, 0.7509, 0.25]], "relaxed_in": "r²SCAN", "starting_structure": "a calculated one from the Alexandria database"}, "ground_state": {"method": "r²SCAN", "program": "dft", "energy_above_hull_meV_per_atom": 73, "magnetic_order": "none"}, "notes_on_the_results": {"notes": ["The plasma frequency is 3.81 eV along a, 2.40 along c and 1.77 along b, with a root mean square of 2.79. On their own k-mesh, these sums have 0.89 states per eV and atom at the Fermi level.", "The resistivity times λ is 9.83 × 10⁻¹⁶ Ω m² along a, 21.1 along c and 43.6 along b, with a harmonic mean of 17.4."]}, "run_times": {"this_property": ["r²SCAN single point with band energies (8 atoms, 288 k-points, bands at 88 k-points): 24 s on 4 vCPUs (AMD EPYC).", "r²SCAN single point with band energies, 4 runs (8 atoms, 288 k-points): from 14 s (bands at 238 k-points) to 20 s (bands at 320 k-points) on 16 vCPUs (AMD EPYC), summing to 64 s.", "BoltzTraP2, band interpolation and Boltzmann transport, 3 runs (8 atoms, 8 bands): from 5 s (88 irreducible k-points) to 6 s (551 irreducible k-points) on 4 vCPUs (AMD EPYC), summing to 16 s.", "Together these used 20 vCPU-minutes."]}}